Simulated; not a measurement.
{"formula": "Cu2HfTe2Se", "space_group": "C2/m", "property": "point defect", "of": {"defect": "Nb on Hf's site"}, "method": {"name": "DD-RSH-CAM supercell at one k-point, with the atoms held where r²SCAN left them after a search in PBEsol, and corrected for its size", "program": "VASP 6.6.1, with our DFT code for the band gap and the permittivities, and pydefect 0.10.1 for the correction", "known_error": "Seventeen donors' levels were 0.19 eV from measured ones on average, but the six deeper than 0.1 eV were 0.4 off and the worst 1.7."}, "notes": ["Charges from +1 to −3 were calculated, in a supercell of 48 atoms whose images lie 10.8 Å apart. There, at one mean-value k-point, away from Γ, VASP relaxed 21 defect structures with PBEsol, and then, with r²SCAN, the best at each charge that the defect held. A relaxation stops, often at its first step in the second functional, once it is predicted to gain under 4 meV more in the first or 8 meV in the second, and that gain is counted. One that runs out of steps may have up to 50 meV left. The size correction (after Kumagai and Oba) uses a static permittivity of 11 to 20 by axis.", "Where Nb has a partly filled d or f shell, its levels are less sure, since its structures and spins come from semilocal functionals, and a hybrid too can misplace such a shell.", "Each charge's spin was chosen at a k-point that splits degenerate levels, and in PBEsol unless another came close there, so a higher one may be the true one. Only the nearest neighbours are listed, so longer bonds may be left out.", "The remaining notes are on the crystal's structure and ground state.", "r²SCAN puts Cu's and Ag's filled d levels too high, so such a compound's gap is typically 0.6 to 1.1 eV too narrow, and can close."], "caution": "Some of these results are doubtful; see the notes after them.", "structure": {"cell": {"a": 19.885, "b": 4.021, "c": 7.238, "beta": 98.39}, "sites": [["Cu", "4i", 0.0451, 0, 0.1569], ["Cu", "4i", 0.287, 0, 0.5761], ["Hf", "4i", 0.3579, 0, 0.9488], ["Te", "4i", 0.2498, 0, 0.2166], ["Te", "4i", 0.419, 0, 0.6294], ["Se", "4i", 0.083, 0, 0.854]], "relaxed_in": "r²SCAN", "starting_structure": "a calculated one from the Open Quantum Materials Database"}, "values": {"host_band_gap_eV": 0.99, "stable_charges": [1, 0, -1], "transition_levels": [{"charges": "+1/0", "above_valence_band_eV": 0.06, "below_conduction_band_eV": 0.94}, {"charges": "0/-1", "above_valence_band_eV": 0.75, "below_conduction_band_eV": 0.24}]}, "ground_state": {"method": "r²SCAN", "program": "our DFT code", "energy_above_hull_meV_per_atom": 14, "magnetic_order": "none"}, "notes_on_the_results": {"notes": ["VASP then ran DD-RSH-CAM on five of the defect's structures and on the perfect cell, with the atoms held. Those are the states that were stable in r²SCAN or might become so, with any other spin that lay lowest in PBEsol but that neither of the two could hold, and the hybrid hasn't tested any other charge. The valence-band top is the perfect cell's highest level, moved by r²SCAN's step from its k-point to the true top, and the gap of 1.0 eV is DD-RSH-CAM's by our DFT code. These values leave out spin–orbit coupling, which narrows the ground state's gap by 0.09 eV. DD-RSH-CAM's share of exact exchange falls from 100% at short range to 9% at long range, which is the inverse of the crystal's electronic permittivity, and is half way between at 0.4 Å. Where a band edge is made of d levels whose shell isn't full, DD-RSH-CAM's gap can be far too wide: by 1 to 3 eV in the monoxides from MnO to NiO (Liu et al., 2020, J. Phys.: Condens. Matter 32, 015502). In our tests it is 0.7 eV too wide in TiO₂, whose shell is empty, and in LiCoO₂, whose cobalt has no moment, it is 6.5 eV where HSE06 gives 4.2. In our tests DD-RSH-CAM gives Cu₂O its measured gap, but makes those of CuCl, CuBr and CuI 0.5 to 0.8 eV too wide.", "As the Fermi level rises through the gap, the defect's charge goes from +1 to 0, then −1. (+1/0) lies 0.06 eV above the valence-band top and 0.94 eV below the conduction-band bottom. (0/−1) lies 0.75 eV above the valence-band top and 0.24 eV below the conduction-band bottom.", "Counting from the valence-band top, the study from r²SCAN's energies, in HSE06's gap of 0.9 eV, has (+1/0) at 0.24 eV; (0/−1) at 0.84 eV. That puts (+1/0) 0.65 eV and (0/−1) 0.04 eV below HSE06's conduction-band bottom.", "At a charge of +1, it has 2 Se at 2.57 Å, 4 Te at 2.67 to 3.09 Å and 3 Cu at 2.86 to 2.92 Å, where Hf had 2 Se at 2.64 Å, 4 Te at 2.76 to 3.10 Å and 3 Cu at 2.86 to 2.96 Å. At a charge of 0, with one unpaired electron and 83% of the atoms' spin on one Nb, it has 2 Se at 2.63 Å, 4 Te at 2.68 to 3.10 Å and 3 Cu at 2.83 to 2.95 Å, where Hf had 2 Se at 2.64 Å, 4 Te at 2.76 to 3.10 Å and 3 Cu at 2.86 to 2.96 Å. At a charge of −1, with two unpaired electrons and 86% of the atoms' spin on one Nb, it has 2 Se at 2.66 to 2.75 Å, 4 Te at 2.81 to 3.04 Å and 3 Cu at 2.86 to 3.06 Å, where Hf had 2 Se at 2.64 Å, 4 Te at 2.76 to 3.10 Å and 3 Cu at 2.86 to 2.96 Å.", "The level (+1/0) lies so near the valence-band top that the charge +1 may not be stable."]}, "run_times": {"this_property": ["Our DFT code, r²SCAN DFPT permittivity and Born charges with their ground state (12 atoms, 135 k-points, 375-point k-mesh for the density and further k-points of its own for the field's response): 5.2 min on 16 vCPUs (Intel Xeon).", "Our DFT code, RPA@r²SCAN dielectric matrix at one q-point with its ground state (12 atoms, 4 k-points, 1,194 empty bands, 150 eV screening cutoff): 44 s on 16 vCPUs (AMD EPYC).", "Our DFT code, DD-RSH-CAM single point, 2 runs (12 atoms, 64 k-points): 3.2 to 3.8 min each on 16 vCPUs (AMD EPYC).", "Our DFT code, DD-RSH-CAM's screened stand-in single point with band energies (12 atoms, 64 k-points, bands at 4 k-points): 5.2 min on 16 vCPUs (AMD EPYC).", "Our DFT code, r²SCAN single point (12 atoms, 36 k-points): 14 s on 4 vCPUs (AMD EPYC).", "Our DFT code, HSE06 single point with band energies (12 atoms, 64 k-points, bands at 4 k-points): 6.8 min on 16 vCPUs (AMD EPYC).", "Our DFT code, HSE06 single point (12 atoms, 64 k-points): 3.2 min on 16 vCPUs (AMD EPYC).", "Our DFT code, r²SCAN single point with band energies (12 atoms, 80 k-points, bands at 4 k-points): 19 s on 4 vCPUs (AMD EPYC).", "Our DFT code, r²SCAN DFPT Γ-point phonons, permittivity and Born charges with their ground state (12 atoms, 135 k-points, 375-point k-mesh for the density and further k-points of its own for the field's response): 5.8 min on 16 vCPUs (AMD EPYC).", "pydefect, finite-size charge corrections, 32 runs: 2 to 4 s each on 4 vCPUs, summing to 67 s.", "Its runs, timed or not, include those on the perfect crystal, and the semilocal search for the defect's structures."]}}